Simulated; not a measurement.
{"formula": "Sr3Ge2O7", "space_group": "I4/mmm", "property": "band gap under pressure", "method": {"name": "r²SCAN, from cells of slightly less and more volume with the shape and atoms relaxed, at 0 K", "program": "dft", "known_error": "In our tests of r²SCAN on nine mostly stiff crystals without moments, the gap's dE/d ln V was on average 1.0 eV from the measured one and its dE/dP 7 meV per GPa, though a soft crystal's error per GPa can be many times that."}, "notes": ["The remaining notes are on the crystal's structure and ground state.", "The gap in r²SCAN is typically 20 to 30% too narrow, by our tests."], "values": {"gap_slope_with_pressure_meV_per_GPa": 66.3, "gap_slope_with_log_volume_eV": -10.1, "least_direct_gap_slope_with_log_volume_eV": -10.2, "hydrostatic_bulk_modulus_GPa": 152}, "structure": {"cell": {"a": 3.823, "c": 19.938}, "sites": [["Sr", "2a", 0, 0, 0], ["Sr", "4e", 0, 0, 0.1838], ["Ge", "4e", 0, 0, 0.404], ["O", "2b", 0, 0, 0.5], ["O", "4e", 0, 0, 0.3094], ["O", "8g", 0, 0.5, 0.0947]], "relaxed_in": "r²SCAN", "starting_structure": "a calculated one from the Open Quantum Materials Database"}, "ground_state": {"method": "r²SCAN", "program": "dft", "energy_above_hull_meV_per_atom": 76, "band_gap_eV": 2.32, "magnetic_order": "none"}, "notes_on_the_results": {"notes": ["With 2% less and more volume (steps of 0.02 in ln V), and the shape and atoms relaxed, the pressure changes by +3.21 and −2.88 GPa, which is a bulk modulus of 152 GPa. Each 1% of volume changes a by 0.34% and c by 0.31%.", "The r²SCAN gap changes by +207 meV when squeezed and by −197 meV when stretched, so dE/d ln V is −10.10 eV and dE/dP is 66.3 meV per GPa.", "The least direct gap changes by +210 meV when squeezed and by −199 meV when stretched, so its dE/d ln V is −10.23 eV and its dE/dP is 67.2 meV per GPa."]}, "run_times": {"this_property": ["r²SCAN relaxation in a fixed cell, 5 runs (12 atoms, 256 k-points): from 7 s (1 step) to 11 s (5 steps) on 16 vCPUs (AMD EPYC), summing to 47 s.", "r²SCAN single point with band energies, 3 runs (12 atoms, 72 k-points, bands at 29 k-points): 7 to 9 s each on 4 vCPUs (AMD EPYC), summing to 24 s.", "Together these used 14 vCPU-minutes."]}}